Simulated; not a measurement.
{"formula": "Ca2PdF6", "space_group": "Cmce", "property": "Seebeck coefficient against doping and temperature", "of": {"carriers": "electrons"}, "method": {"name": "Boltzmann equation at a constant relaxation time, on r²SCAN's bands with spin–orbit coupling", "program": "The DFT code and BoltzTraP2 26.3.1", "known_error": "In our only tests with gaps over 1 eV in r²SCAN, on three oxides and TiCoSb, whose gaps reach 2.2 eV, it fell short of all 14 measured coefficients, typically by a third. Our checks add no k-points between the lines that a note describes, so a value can occasionally be off by several times what they show, above all where many bands cross near an edge, as in a supercell."}, "notes": ["Each mass is that of one parabolic band with as many electrons and the same conductivity or Seebeck coefficient. Those are of the electrons alone, and count the undoped crystal's own among them.", "The values without an axis are for grains of all orientations side by side.", "While one sign of carrier conducts, the coefficient depends on how the relaxation time changes with energy, and not on its length. The second set of values has scattering in proportion to the density of states, which in doped crystals missed measurements by more, nearly always falling short, and sometimes had the wrong sign.", "The highest power factor is sought among the dopings of 10¹⁷ to 10²¹ per cm³ that give the coefficient the carriers' own sign, and leave the Fermi level within 0.5 eV of the gap.", "Doping only moves the Fermi level in the static crystal's bands, which is crude at 10²¹ per cm³. Phonon drag and polarons are left out, and whether the crystal can be so doped or so heated isn't calculated.", "The remaining notes are on the crystal's structure and ground state.", "In our tests on compounds of Rh, Ir, Pd, Pt or Au with oxygen or a halogen, the gap in r²SCAN was typically 30 to 50% narrower than HSE06's, which may itself be too wide."], "caution": "Some of these results are doubtful; see the notes after them.", "values": {"net_doping_per_cm3": [1e+18, 1e+19, 1e+20, 1e+21], "seebeck_coefficient_microvolt_per_K": {"300 K": [-830, -631, -432, -230], "600 K": [-837, -638, -440, -237], "900 K": [-833, -639, -440, -237]}, "seebeck_coefficient_with_scattering_by_density_of_states_microvolt_per_K": {"300 K": [-829, -630, -432, -232], "600 K": [-841, -642, -444, -241], "900 K": [-838, -643, -444, -241]}, "seebeck_coefficient_by_axis_microvolt_per_K": {"a": {"300 K": [null, null, null, null], "600 K": [null, null, null, null], "900 K": [null, null, null, null]}, "b": {"300 K": [-821, -622, -424, -221], "600 K": [-831, -632, -434, -230], "900 K": [-827, -635, -436, -233]}, "c": {"300 K": [-856, -658, -459, -256], "600 K": [-848, -650, -451, -248], "900 K": [-840, -646, -447, -244]}}, "conductivity_over_relaxation_time_1e18_per_ohm_m_s": {"300 K": [null, null, null, null], "600 K": [null, null, null, null], "900 K": [null, null, null, null]}, "conductivity_over_relaxation_time_by_axis_1e18_per_ohm_m_s": {"a": {"300 K": [null, null, null, null], "600 K": [null, null, null, null], "900 K": [null, null, null, null]}, "b": {"300 K": [0.00039, 0.0039, 0.038, 0.36], "600 K": [0.00019, 0.0019, 0.019, 0.18], "900 K": [0.00013, 0.0013, 0.013, 0.12]}, "c": {"300 K": [0.00044, 0.0044, 0.044, 0.43], "600 K": [0.00027, 0.0027, 0.027, 0.26], "900 K": [0.00019, 0.0019, 0.019, 0.18]}}, "undoped_seebeck_coefficient_microvolt_per_K": {"900 K": -741}, "undoped_seebeck_coefficient_with_scattering_by_density_of_states_microvolt_per_K": {"900 K": -848}, "undoped_seebeck_coefficient_by_axis_microvolt_per_K": {"a": {"900 K": null}, "b": {"900 K": -597}, "c": {"900 K": -736}}, "undoped_conductivity_over_relaxation_time_1e18_per_ohm_m_s": {"900 K": null}, "undoped_conductivity_over_relaxation_time_by_axis_1e18_per_ohm_m_s": {"a": {"900 K": null}, "b": {"900 K": 1.7e-05}, "c": {"900 K": 2.4e-05}}, "undoped_carriers_of_each_sign_per_cm3": {"900 K": 1.1e+17}, "fermi_level_above_the_conduction_band_bottom_eV": {"300 K": [-0.22, -0.16, -0.1, -0.04], "600 K": [-0.47, -0.35, -0.23, -0.11], "900 K": [-0.72, -0.54, -0.36, -0.18]}, "conductivity_mass_in_electron_masses": {"300 K": [null, null, null, null], "600 K": [null, null, null, null], "900 K": [null, null, null, null]}, "seebeck_mass_in_electron_masses": {"300 K": [14, 13, 13, 12], "600 K": [7.1, 7.1, 7.1, 6.5], "900 K": [4.8, 4.8, 4.8, 4.4]}, "highest_power_factor_over_relaxation_time_1e10_W_per_m_K2_s": {"300 K": null, "600 K": null, "900 K": null}, "doping_at_that_power_factor_per_cm3": {"300 K": null, "600 K": null, "900 K": null}, "seebeck_coefficient_at_that_power_factor_microvolt_per_K": {"300 K": null, "600 K": null, "900 K": null}, "gap_of_these_bands_eV": 1.8}, "structure": {"cell": {"a": 16.101, "b": 5.49, "c": 5.481}, "sites": [["Ca", "8d", 0.3332, 0, 0], ["Pd", "4a", 0, 0, 0], ["F", "8e", 0.25, 0.2357, 0.25], ["F", "16g", 0.0902, 0.1743, 0.8245]], "relaxed_in": "r²SCAN", "starting_structure": "a guess, made by putting other elements into another crystal's structure, and relaxing or resizing it with learned potentials"}, "ground_state": {"method": "r²SCAN", "program": "dft", "energy_above_hull_meV_per_atom": 10, "magnetic_order": "none"}, "notes_on_the_results": {"notes": ["The electrons are so heavy that they may hop rather than move in bands, which the calculation assumes.", "The bands have a gap of 1.80 eV, against a gap of 1.84 eV without spin–orbit coupling.", "Within 0.3 eV of their bottom, the conduction bands have minima at a point near k = (0.01, 0.51, 0.1) (2 valleys) and at the zone-boundary point k = (0.5, 0.5, 0.5) (one valley, 0.01 eV higher). Here k is in the reciprocal axes of the conventional cell. Valleys with a barrier of under 15 meV between them count as one. Where two bands cross, the interpolation can make the crossing look like a valley.", "The sums count the calculated bands' states within 1.2 eV of the band edges, with BoltzTraP2's limit on the Fermi function's argument (fd._FD_XMAX) set to 60. For the second set, our script finds the mean squared velocity at each energy in bins of 0.005 meV, on up to eight randomly shifted k-meshes.", "BoltzTraP2 interpolated the bands from 150 k-points that symmetry leaves distinct, and misses further points near the edges by about 1 meV. The crystal's lattice planes lie up to 8.1 Å apart, so each k-point near a band edge was put on a line of 16 across the zone, at right angles to those planes. As a check, the sums were repeated with lines of half as many, and with a Fourier series that is smoother from one line to the next, each time with other random shifts. That changes the given tables of Seebeck coefficients and conductivities by 3% or less, with a coefficient's size taken as at least 86 μV/K and at most 500. Any that it changes by over 5%, or doesn't give, is null, as is an axis's coefficient wherever its conductivity is. So is any mass or power factor that rests on one, or itself changes by over 10%, or whose best doping isn't settled.", "The undoped values hang on the gap, and the coefficient above all on the assumption that electrons and holes have the same relaxation time. At 300 and 600 K so few carriers cross the gap that they aren't given."]}, "run_times": {"this_property": ["r²SCAN+SOC single point with band energies, 2 runs (18 atoms, 36 k-points): 18 s (bands at 40 k-points) and 43 s (bands at 42 k-points) on 16 vCPUs.", "r²SCAN+SOC single point with band energies (18 atoms, 36 k-points, bands at 114 k-points): 1.8 min on 16 vCPUs (Intel Xeon).", "BoltzTraP2, band interpolation and Boltzmann transport, 3 runs (18 atoms, 10 bands): from 13 s (150 irreducible k-points) to 16 s (84 irreducible k-points) on 4 vCPUs (AMD EPYC), summing to 45 s.", "BoltzTraP2, band interpolation and search for valleys (18 atoms, 10 bands, 42 irreducible k-points): 1 s on 4 vCPUs (AMD EPYC).", "Together these used 47 vCPU-minutes."]}}